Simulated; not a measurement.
{"material": "amorphous Si oxynitride with 49% N", "nominal_atomic_percent": {"N": 30.2, "O": 31.43, "Si": 38.37}, "how_its_cells_were_made": "The learned potential PET-MAD-S 1.6 cooled 6 melts of about 99 atoms (starting temperature 4000 to 4300 K) at 87 to 95 K/ps, with its pressure corrected to DFT's, to 45% of their starting temperature, and then to 300 K in a few ps. VASP, in r²SCAN+rVV10 without spin, then relaxed each glass's atoms and volume at 0 K. Springs kept the hot anions from pairing. So fast a quench leaves more disorder than a real glass has, and the composition may really crystallise or unmix.", "cells": 6, "density": {"method": "The volume that VASP's r²SCAN+rVV10 gave after the learned potential's quench.", "known_error": "It was 4% from the measured density (root mean square) in 45 oxide glasses and dense films.", "g_per_cm3": 2.68}, "thermal_conductivity": {"method": "Calculated by the harmonic theory of Allen and Feldman, in r²SCAN+rVV10 without spin, by our plane-wave PAW DFT code. That relaxed each cell's atoms again at its volume, to 0.003 eV/Å, and found its force constants by perturbation theory, at 500 eV and Γ. They were interpolated to 4×4×4 wavevectors, with the long-ranged forces of the Born charges. A mode's diffusivity sums its couplings to the others by the heat flux, and we gave that sum's delta function a Gaussian's standard deviation of 1.7 meV, which is four spacings of the lower half of the modes. The modes have Bose–Einstein statistics, and the structure is frozen at every temperature. Anharmonicity, the long free paths of sound waves, any electrons' heat and a film's interfaces are left out.", "known_error": "It usually reads low, and it failed its check on films. For about 55 bulk oxide glasses at room temperature, it gave a median 0.8 of the measured value, and 0.65 to 1.1 for eight in ten. About a quarter of those were measured as diffusivities, which we multiplied by our own heat capacities. For 19 oxide and nitride films the median was 0.8 too, but that range was 0.5 to 1.6, and it predicted the changes between one laboratory's films no better than assuming none. In–Zn and In–Ga–Zn oxides read 0.45 to 0.75, and no oxide of Hf or Zr could be checked. Other temperatures are nearly unchecked, and the cold values can be much lower still, as Si₃N₄'s was at 100 K.", "numerical_tests": "In tests on three to fourteen oxide cells each, other k-points, a higher cutoff or HSE06 moved the value at 300 K by under 2%. Twice the atoms moved Al₂O₃'s by 2%, and SiO₂'s by −1 ± 8%. VASP's force constants, with our own sum, agreed within 3% in two cells.", "cautions": ["Some of these results are doubtful; see the notes after them."], "at_300_k_w_per_m_k": 1.14, "its_standard_error_over_the_cells": 0.02, "by_cell_at_300_k_w_per_m_k": {"1": 1.15, "2": 1.22, "3": 1.14, "4": 1.13, "5": 1.14, "6": 1.05}, "thermal_diffusivity_at_300_k_mm2_per_s": 0.603, "by_temperature_w_per_m_k": {"100 K": 0.456, "150 K": 0.705, "200 K": 0.892, "250 K": 1.03, "300 K": 1.14, "400 K": 1.29, "500 K": 1.38, "600 K": 1.44}, "notes_on_the_results": {"cautions": ["In cells 1, 2, 3 and 5, halving or doubling the Gaussian changes the value at 100 K by 11%."]}}, "minimum_thermal_conductivity": {"method": "Cahill and Pohl's formula, for comparison, with the speeds of sound from Voigt's averages of VASP's r²SCAN+rVV10 elastic constants. For those a learned potential proposed how the ions follow a strain.", "known_error": "For about 75 oxides and nitrides, the value at 300 K was a median 1.0 times the measured one, and 0.7 to 1.6 for eight in ten. Such cells' Young's moduli average about a fifth under the measured ones, so the speeds are probably a tenth low.", "longitudinal_and_transverse_speeds_km_per_s": [8.34, 4.8], "at_300_k_w_per_m_k": 1.4, "at_high_temperature_w_per_m_k": 1.9}, "thermodynamics": {"method": "Our harmonic sums over the same r²SCAN+rVV10 modes of our DFT code, at constant volume.", "known_error": "They weren't checked against measurements. They leave out anharmonicity, expansion, the glass transition and the configurational entropy.", "heat_capacity_j_per_g_k": {"100 K": 0.197, "150 K": 0.348, "200 K": 0.485, "250 K": 0.604, "300 K": 0.705, "400 K": 0.859, "500 K": 0.962, "600 K": 1.03}, "vibrational_entropy_at_300_k_j_per_k_and_mole_of_atoms": 11.4, "zero_point_energy_mev_per_atom": 109.0}, "vibrations": {"method": "Our sums over the same harmonic r²SCAN+rVV10 modes and Allen–Feldman diffusivities of our DFT code, with the cells pooled. A participation ratio is 1 where all atoms share a mode's energy equally.", "known_error": "They weren't checked against measurements. In four cells of various glasses, VASP's wavenumbers agreed within about 5 cm⁻¹ (root mean square). So small a cell describes the lowest band poorly, and overstates a localised mode's participation ratio.", "columns": ["per cent of the modes", "their mean diffusivity in mm²/s", "per cent of the conductivity at 300 K", "their mean participation ratio at Γ", "per cent of the infrared intensity at Γ, by the Born charges of every cell"], "by_wavenumber_per_cm": {"0 to 100": [2.1, 1.566, 9.3, 0.31, 0.0], "100 to 200": [9.2, 0.888, 22.8, 0.48, 0.3], "200 to 300": [11.8, 0.734, 22.5, 0.47, 0.9], "300 to 400": [13.3, 0.606, 18.7, 0.49, 3.3], "400 to 500": [12.0, 0.479, 11.7, 0.48, 6.7], "500 to 600": [7.1, 0.41, 4.9, 0.43, 4.7], "600 to 700": [7.1, 0.378, 3.7, 0.37, 5.2], "700 to 800": [8.9, 0.269, 2.6, 0.34, 10.7], "800 to 900": [7.5, 0.215, 1.4, 0.24, 18.2], "900 to 1000": [7.0, 0.195, 0.9, 0.18, 21.4], "1000 to 1100": [7.0, 0.247, 0.9, 0.21, 19.4], "1100 to 1200": [5.0, 0.28, 0.5, 0.16, 6.4], "1200 to 1300": [1.7, 0.129, 0.1, 0.06, 1.8], "1300 to 1400": [0.3, 0.045, 0.0, 0.02, 1.0]}}, "dielectric_response": {"method": "Perturbation theory in r²SCAN+rVV10 by our DFT code, on a shifted 2×2×2 mesh, with the ions' part from the harmonic modes at Γ. One soft mode can dominate that part in a cell, so these are medians over every cell.", "known_error": "These weren't themselves checked against measurements. In 356 oxide cells both constants were a median 2% above those of a method in VASP, whose static constant erred by about 25% against measured oxides. That one was 1.6 to 1.8 times too high for five of nine films with much La or Zr, and only 0.4 to 0.6 of the four highest measured constants, those of Nb₂O₅, SrTa₂O₆, LaLuO₃ and a bismuth borate.", "electronic_dielectric_constant": 3.06, "static_dielectric_constant": 5.99, "mean_born_charges_e": {"N": -2.17, "O": -1.85, "Si": 3.22}}, "run_times": ["r²SCAN+rVV10 relaxation, perturbation theory with a field and Allen–Feldman sums in our DFT code, 6 runs (99 atoms): 233 to 432 s each on 16 vCPUs (AMD EPYC)."]}